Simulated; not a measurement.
{"formula": "Al4SbAs3", "space_group": "P-43m", "property": "Bader charges", "method": {"name": "r²SCAN+rVV10, with Bader's analysis of the density", "program": "our DFT code", "known_error": "In our tests on over 100 crystals, our DFT code's and VASP's mean charges of an element differed by 0.01 e in the median, and by about 0.3 e at most, in perchlorates, where our DFT code's match a calculation with all the electrons."}, "notes": ["A Bader charge is not an oxidation state: in a salt it's usually smaller, and in an alloy it also counts how the atoms share the space.", "Our own script averages the atoms' charges, and gives any maximum of the density on a bond between two like atoms of a non-metal or metalloid to those atoms.", "The values leave out spin–orbit coupling.", "The remaining notes are on the crystal's structure and ground state.", "Without spin–orbit coupling, a narrow gap in r²SCAN+rVV10 of a compound of Sb, Te, Hg or Tl can be too wide as well as too narrow.", "With spin–orbit coupling a gap in r²SCAN+rVV10 is usually too narrow, so it needn't be nearer the real one than the gap without."], "values": {"mean_charges_e": {"Al": 2.02, "Sb": -1.92, "As": -2.05}, "mean_basin_volumes_Å3": {"Al": 8.0, "Sb": 45.1, "As": 39.1}}, "structure": {"cell": {"a": 5.79}, "sites": [["Al", "4e", 0.2591, 0.2591, 0.2591], ["Sb", "1a", 0, 0, 0], ["As", "3c", 0, 0.5, 0.5]], "relaxed_in": "r²SCAN+rVV10", "starting_structure": "an ordered model of a disordered alloy, made by putting other elements into a structure from the Materials Project or the Crystallography Open Database and relaxing it with the learned potential PET-OMat"}, "ground_state": {"method": "r²SCAN+rVV10", "program": "our DFT code", "energy_above_hull_meV_per_atom": 30, "magnetic_order": "none"}, "run_times": {"this_property": ["Our DFT code, r²SCAN+rVV10 single point with Bader charges (8 atoms, 256 k-points): 14 s on 4 vCPUs (AMD EPYC)."]}}